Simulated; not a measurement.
{"formula": "HfTiNi2Cu2Ga2", "space_group": "P-4m2", "property": "optical response and colour of a metal", "method": {"name": "r²SCAN", "program": "dft", "known_error": "In our tests on 21 metals, its reflectance near 633 nm missed the measured one by 4 percentage points in the median, but by 19 to 28 in copper, TiN and AuAl₂, and in an earlier test by 38 in VN."}, "notes": ["The spectrum is that of independent particles, without local fields or spin–orbit coupling. The free electrons' damping isn't calculated, but taken as 0.1 eV. The transitions between bands are smeared by 0.1 eV, and their lifetimes, which would smooth peaks and dips, are left out.", "A reflectance is a flat surface's at normal incidence, and the colour is that of its mirror reflection in daylight. They and ε are means over polarisations. The film is free-standing and has that mean ε, and the sunlight is AM1.5G. The sphere is far smaller than the wavelength, and a value for a range is a mean over photon energy. The dip is the lowest clear local minimum from 390 to 750 nm, and its place is only rough.", "r²SCAN puts the filled d bands of Cu too high, so any transitions from them begin too low, in a true metal by some tenths of an eV.", "The lowest plasmon is taken as the first energy at which ε₁ rises through zero with an ε₂ under 2, or under 5 if that zero is sharp. The strongest peak of energy loss can lie far higher. Over 8 eV ε₁ often grazes zero, so the plasmon can be many eV wide, and another zero could have counted. Its energy hasn't been tested against measurement."], "structure": {"cell": {"a": 4.219, "c": 6.03}, "sites": [["Hf", "1a", 0, 0, 0], ["Ti", "1c", 0.5, 0.5, 0.5], ["Ni", "2g", 0, 0.5, 0.2627], ["Cu", "2g", 0, 0.5, 0.7349], ["Ga", "1b", 0.5, 0.5, 0], ["Ga", "1d", 0, 0, 0.5]], "relaxed_in": "r²SCAN", "starting_structure": "a calculated one from the Open Quantum Materials Database"}, "values": {"unscreened_plasma_energy_of_free_electrons_eV": 3.38, "least_unscreened_plasma_energy_over_polarisations_eV": 3.24, "polarisation_of_plasmon_and_onset": "none, as they are those of the mean ε", "lowest_plasmon_eV": 15.71, "interband_onset_eV": null, "reflectance_percent": {"450 nm": 46, "550 nm": 42, "633 nm": 42, "650 nm": 43}, "permittivity_at_633_nm": {"ε1": 5.2, "ε2": 14}, "dip_in_reflectance": {"wavelength_nm": 520, "reflectance_percent": 41}, "interband_ε2": {"0.5 eV": 10, "0.75 eV": 32, "1 eV": 42, "1.25 eV": 32, "1.5 eV": 23, "2 eV": 14, "3 eV": 16, "5 eV": 12}, "colour_CIELAB": {"L*": 71, "a*": 2, "b*": -3, "C*": 4}, "sunlight_absorbed_by_an_opaque_piece_percent": 49, "daylight_through_a_10_nm_film_percent": 31, "width_of_hyperbolic_range_eV": 0.0, "absorption_of_a_small_sphere_in_water_um2_per_um3": {"400 to 700 nm": 12, "700 to 1350 nm": 5.5}, "mean_interband_ε2_from_800_to_2500_nm": 31}, "ground_state": {"method": "r²SCAN", "program": "dft", "energy_above_hull_meV_per_atom": 40, "magnetic_order": "none"}, "notes_on_the_results": {"notes": ["The free electrons' plasma energy is 3.38 eV (3.4 across c and 3.2 along c). The mean ε₁ first rises through zero at 0.49 eV, but with an ε₂ of 19 that is too damped to count as a plasmon. The lowest zero that is sharp, or has little loss, is the plasmon at 15.71 eV.", "Up to 8 eV, the mean ε₂ of the transitions between bands has local peaks of 42 at 1.0 eV and 17 at 3.6 eV. It is already over 1 at 0.3 eV, the lowest energy that is looked at, so no onset is given. A clear window, in which it stays under 1 just above the plasmon, is looked for only where the plasmon lies under 5 eV.", "The absorption of a small sphere of it in water has no strong, clear peak between 0.5 and 5 eV, but rises to 46 μm² per μm³ by 5 eV. The sphere's plasmon needs ε₁ near −3.5 and a small ε₂.", "From 1.30 eV to 1.38 eV, ε₁ is negative for one polarisation and positive for another, and that is the widest of several such stretches. But to count as hyperbolic it has to be larger in size than ε₂ in both, and no such range is 0.05 eV wide. Within that stretch it comes nearest at 1.34 eV, where ε is 0.64 + 29i across c and −0.69 + 30i along c."]}, "run_times": {"this_property": ["r²SCAN single point with independent-particle optics (8 atoms, 500 k-points, 126 bands, k·p interpolation between the k-points): 88 s on 4 vCPUs (AMD EPYC)."]}}